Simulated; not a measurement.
{"formula": "K2Pb(OH)6", "space_group": "R-3", "property": "effective masses", "method": {"name": "r²SCAN without spin–orbit coupling or phonons, as the bare bands' conductivity masses, averaged over each edge's carriers at 300 K", "program": "The DFT code and BoltzTraP2 26.3.1", "known_error": "We have no test on bands as narrow as its holes', whose masses depend strongly on the functional, and whose real carriers often hop as small polarons, while in our tests the electrons' masses of 12 semiconductors were 8% off HSE06's."}, "notes": ["A carrier's mass is the harmonic mean over directions.", "The distance to the next band is the least at one k-point, among the states within 0.1 eV of the edge.", "The remaining notes are on the crystal's structure and ground state.", "The gap in r²SCAN is typically 20 to 30% too narrow, by our tests."], "values": {"electron_mass_mₑ": 0.51, "electron_masses_by_direction_mₑ": {"in the ab plane": 0.54, "along c": 0.46}, "electron_density_of_states_mass_mₑ": 0.5, "effective_density_of_conduction_states_at_300_K_per_cm3": 8.9e+18, "conduction_bottom_at": "Γ", "distance_to_the_next_conduction_band_eV": 4.42, "hole_mass_mₑ": 4.7, "hole_masses_by_direction_mₑ": {"in the ab plane": 7.2, "along c": 2.8}, "hole_density_of_states_mass_mₑ": 11, "effective_density_of_valence_states_at_300_K_per_cm3": 9.3e+20, "valence_top_at": "Γ", "distance_to_the_next_valence_band_eV": 0.0}, "structure": {"cell": {"a": 6.641, "c": 12.839}, "sites": [["K", "6c", 0, 0, 0.2875], ["Pb", "3a", 0, 0, 0], ["O", "18f", 0.0293, 0.4472, 0.762], ["H", "18f", 0.0018, 0.449, 0.1953]], "relaxed_in": "r²SCAN", "starting_structure": "a calculated one from the Materials Project"}, "ground_state": {"method": "r²SCAN", "program": "dft", "energy_above_hull_meV_per_atom": 0, "magnetic_order": "none"}, "notes_on_the_results": {"notes": ["Two bands meet at the valence top."]}, "run_times": {"this_property": ["r²SCAN single point with band energies, 2 runs (15 atoms, 4×4×4 k-mesh): 5 s (bands at 1 k-point) and 9 s (bands at 60 k-points) on 4 vCPUs (AMD EPYC).", "r²SCAN single point with band energies, 4 runs (15 atoms, 4×4×4 k-mesh): from 5 s (bands at 190 k-points) to 12 s (bands at 287 k-points) on 16 vCPUs (AMD EPYC), summing to 35 s.", "BoltzTraP2, band interpolation and Boltzmann transport (15 atoms, 6 bands, 509 irreducible k-points): 7 s on 4 vCPUs (AMD EPYC).", "Together these used 11 vCPU-minutes."]}}